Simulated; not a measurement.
{"material": "Pt(111) on La₂SiO₅(−101) (X1 oxyorthosilicate structure)", "family": "metal films on oxides and halides", "design": {"metal": "Pt(111)", "substrate": "La2SiO5(-101)"}, "interface": "Pt(111) on La₂SiO₅(−101) (X1 oxyorthosilicate structure)", "metal_structure": "fcc", "model": "A clean film on a clean face, at 0 K. It is strained to a common cell with at least six of its atoms to a layer, and never to a smaller one or a multiple of that, even where the two lattices match, so it usually meets the face at many different sites. The work of adhesion is the work to part them, or twice the metal's surface energy if that is less. The contact angle follows from it by the Young–Dupré equation.", "method": "r²SCAN+rVV10 with PAW at 450 eV, in the DFT code. The learned potential PET-MAD searched for the face's reconstruction and the film's placing, and DFT relaxed the lowest that it found, with the ceramic's lower half held and the film's outer layers rigid. There is no dipole correction. Each material's crystal and surface energy, and an insulator's band edges, were calculated once beforehand, and aren't among this design's timed runs.", "check_against_measurements": {"summary": "The work of adhesion was compared with published wetting, mostly read at second hand (Harding 1970, Ogino 1973, Li 1992, Gladkikh 2015, and others). Nearly all is of liquid drops, whose works were divided by 0.78, the median ratio of the liquids' measured tensions to the calculated surface energies. On 46 pairs, changes were 0.73 J/m² off, against 0.84 for predicting none, but changes of substrate alone were no better than predicting none, and Fe, Co and Ni on silica came out about 1 J/m² too low. So the least change is supported only for a change of metal. A single contact angle, fitted to all pairs, does better, at 0.60. Pairs that reacted in the laboratory were left out, though some are allowed here, such as Ti on MgO. The angle was not scored, and the height and the barrier are unchecked. Three pairs that were found later, on Y₂O₃ and BaTiO₃, were missed by 0.4 to 0.6 J/m², and leave those figures nearly as they are. Only 16 of the listed crystals were compared, so the rest are unchecked, as are films of Sb, Bi and compounds.", "properties": {"work of adhesion": {"bar": "missed, with an error in a change of 0.73 J/m² where at most 0.45 was allowed, and 73% of signs right where 80% were needed", "least_change_taken_as_resolved": "0.8 J/m²"}}, "failed": {"a work of adhesion's change between two substrates": "an error in a change of 0.68 J/m², against a bar of 0.45 and 0.60 for predicting no change"}}, "work_of_adhesion_J_per_m2": 1.16, "work_to_part_J_per_m2": 1.16, "work_to_part_before_sides_relax_J_per_m2": 1.34, "work_to_part_by_PET_MAD_J_per_m2": 0.75, "given_back_as_sides_relax_J_per_m2": {"film": 0.03, "ceramic": 0.15}, "contact_angle_degrees": 117, "metal_surface_energy_J_per_m2": 2.1, "ceramic_surface_energy_mean_of_both_faces_J_per_m2": 0.92, "first_layer_above_highest_ceramic_atom_angstrom": 2.05, "first_layer_to_nearest_ceramic_atom": {"Pt–O": {"least_angstrom": 2.08, "mean_angstrom": 2.93, "film_atoms": 11, "film_atoms_near_the_least": 3, "near_means_within_angstrom": 0.35}, "Pt–La": {"least_angstrom": 3.0, "mean_angstrom": 3.5, "film_atoms": 11, "film_atoms_near_the_least": 3, "near_means_within_angstrom": 0.35}, "Pt–Si": {"least_angstrom": 3.29, "mean_angstrom": 4.02, "film_atoms": 11, "film_atoms_near_the_least": 4, "near_means_within_angstrom": 0.35}}, "in_the_top_angstrom_of_a_cell_of_the_bare_face": "5 O and 2 La", "area_angstrom2": 72.4, "film_principal_strains": [0.0289, -0.041], "angle_as_laid_between_film_shortest_in_plane_bond_and_face_shortest_repeat_degrees": 18.0, "k_mesh": [4, 3, 1], "electron_barrier_with_HSE06_edges_eV": 3.82, "ceramic_HSE06_gap_on_its_mesh_eV": 6.28, "barrier_range_over_the_middle_atoms_eV": 0.35, "barrier_definition": "The bulk's HSE06 conduction edge, lined up on the electrostatic potential at the slab's middle atoms, less the slab's r²SCAN+rVV10 Fermi level. The range is the span of those atoms' line-ups. That span is between single sites of a thin, relaxed slab, and isn't the mean's error. In 173 test designs the innermost atoms alone moved the mean by at most about 0.25 eV.", "bulk_HSE06_and_r2SCAN_edges_seconds_on_16_CPUs": 377, "crystals": ["La₂SiO₅ is indexed in P21/c, with a = 9.288 Å, b = 7.463 Å, c = 7.031 Å, β = 108.5°, as DFT relaxed it. It started from the Materials Project's entry mp-5152, which PET-MAD relaxed first."], "structure_relaxed_by_PET_MAD": {"cell_angstrom": [[0.0, 7.463, 0.0], [-9.705, 0.0, 0.0], [0.0, 0.0, 31.649]], "elements": ["O", "O", "O", "O", "O", "La", "La", "Si", "Si", "La", "La", "O", "O", "O", "O", "O", "O", "O", "O", "O", "O", "La", "La", "Si", "Si", "La", "La", "O", "O", "O", "O", "O", "O", "O", "O", "O", "O", "La", "La", "Si", "Si", "La", "La", "O", "O", "O", "O", "O", "O", "O", "O", "O", "O", "La", "La", "Si", "Si", "La", "La", "O", "O", "O", "O", "O", "Pt", "Pt", "Pt", "Pt", "Pt", "Pt", "Pt", "Pt", "Pt", "Pt", "Pt", "Pt", "Pt", "Pt", "Pt", "Pt", "Pt", "Pt", "Pt", "Pt", "Pt", "Pt", "Pt", "Pt", "Pt", "Pt", "Pt", "Pt", "Pt", "Pt", "Pt", "Pt", "Pt", "Pt", "Pt", "Pt", "Pt", "Pt", "Pt", "Pt", "Pt", "Pt", "Pt", "Pt"], "positions_angstrom": [[-1.15, 0.616, 5.5], [-4.599, 3.894, 5.762], [-7.136, 2.738, 5.928], [-2.465, 5.598, 6.047], [-7.154, 6.542, 6.165], [-2.511, 2.685, 6.361], [-8.574, 0.905, 6.425], [-1.699, 6.926, 6.542], [-5.698, 3.066, 6.633], [-8.412, 4.7, 6.858], [-4.842, 6.151, 6.825], [-0.263, 2.878, 7.126], [-4.922, 1.775, 7.206], [-0.341, 6.518, 7.402], [-2.771, 0.322, 7.454], [-6.142, 4.211, 7.765], [-2.663, 3.203, 8.635], [-6.057, 7.144, 8.937], [-8.469, 0.986, 8.927], [-3.936, 5.603, 9.116], [-8.627, 4.664, 9.195], [-3.975, 1.092, 9.443], [-0.358, 2.798, 9.576], [-3.194, 4.318, 9.734], [-7.126, 0.577, 9.789], [-0.274, 6.537, 9.946], [-6.35, 4.889, 10.086], [-1.666, 0.945, 10.34], [-6.379, 1.868, 10.385], [-1.83, 4.703, 10.556], [-4.241, 3.455, 10.637], [-7.688, 6.955, 10.896], [-4.098, 0.523, 11.823], [-7.56, 4.012, 12.094], [-0.27, 2.783, 12.142], [-5.375, 5.595, 12.304], [-0.436, 6.536, 12.382], [-5.444, 2.584, 12.681], [-1.822, 0.97, 12.803], [-4.658, 6.892, 12.924], [-8.617, 3.147, 12.996], [-1.76, 4.68, 13.189], [-7.867, 6.4, 13.267], [-3.179, 2.812, 13.576], [-7.906, 1.838, 13.592], [-3.309, 6.532, 13.787], [-5.764, 0.29, 13.76], [-9.155, 4.247, 14.093], [-5.74, 3.188, 14.967], [-9.002, 7.212, 15.285], [-1.628, 1.102, 15.361], [-6.954, 5.638, 15.448], [-1.798, 4.689, 15.574], [-6.818, 1.148, 15.97], [-3.298, 2.832, 16.052], [-6.099, 4.405, 16.006], [-0.318, 0.626, 16.191], [-3.194, 6.598, 16.345], [-9.297, 4.83, 16.435], [-4.593, 0.938, 16.369], [-9.197, 1.832, 16.897], [-4.65, 4.814, 16.576], [-7.09, 3.587, 17.046], [-0.886, 6.914, 17.208], [-4.59, 3.062, 19.318], [-3.743, 7.865, 19.304], [-2.83, 5.071, 19.291], [-7.219, 3.765, 19.16], [-6.36, 1.016, 19.25], [-5.456, 5.814, 19.287], [-9.9, 4.424, 19.322], [-9.06, 1.767, 19.116], [-8.105, 6.464, 19.26], [-11.704, 2.436, 19.193], [-10.794, 7.145, 19.269], [-4.23, 4.574, 21.631], [-3.33, 1.853, 21.624], [-2.444, 6.618, 21.582], [-6.888, 5.214, 21.567], [-5.993, 2.521, 21.606], [-5.12, 7.275, 21.624], [-9.505, 5.924, 21.621], [-8.618, 3.177, 21.52], [-7.766, 7.967, 21.583], [-11.276, 3.882, 21.633], [-10.389, 1.179, 21.534], [-3.899, 6.102, 23.883], [-3.017, 3.388, 23.883], [-2.134, 0.674, 23.883], [-6.546, 6.78, 23.883], [-5.663, 4.066, 23.883], [-4.781, 1.352, 23.883], [-9.192, 7.458, 23.883], [-8.31, 4.745, 23.883], [-7.428, 2.031, 23.883], [-10.957, 5.423, 23.883], [-10.075, 2.709, 23.883], [-4.487, 2.935, 26.149], [-3.605, 7.684, 26.149], [-2.723, 4.971, 26.149], [-7.134, 3.614, 26.149], [-6.252, 0.9, 26.149], [-5.369, 5.649, 26.149], [-9.78, 4.292, 26.149], [-8.898, 1.578, 26.149], [-8.016, 6.328, 26.149], [-11.545, 2.257, 26.149], [-10.663, 7.006, 26.149]]}, "structure_relaxed_by_DFT": {"cell_angstrom": [[0.0, 7.463, 0.0], [-9.705, 0.0, 0.0], [0.0, 0.0, 31.649]], "elements": ["O", "O", "O", "O", "O", "La", "La", "Si", "Si", "La", "La", "O", "O", "O", "O", "O", "O", "O", "O", "O", "O", "La", "La", "Si", "Si", "La", "La", "O", "O", "O", "O", "O", "O", "O", "O", "O", "O", "La", "La", "Si", "Si", "La", "La", "O", "O", "O", "O", "O", "O", "O", "O", "O", "O", "La", "La", "Si", "Si", "La", "La", "O", "O", "O", "O", "O", "Pt", "Pt", "Pt", "Pt", "Pt", "Pt", "Pt", "Pt", "Pt", "Pt", "Pt", "Pt", "Pt", "Pt", "Pt", "Pt", "Pt", "Pt", "Pt", "Pt", "Pt", "Pt", "Pt", "Pt", "Pt", "Pt", "Pt", "Pt", "Pt", "Pt", "Pt", "Pt", "Pt", "Pt", "Pt", "Pt", "Pt", "Pt", "Pt", "Pt", "Pt", "Pt", "Pt", "Pt"], "positions_angstrom": [[-1.15, 0.616, 5.5], [-4.599, 3.894, 5.762], [-7.136, 2.738, 5.928], [-2.465, 5.598, 6.047], [-7.154, 6.542, 6.165], [-2.511, 2.685, 6.361], [-8.574, 0.905, 6.425], [-1.699, 6.926, 6.542], [-5.698, 3.066, 6.633], [-8.412, 4.7, 6.858], [-4.842, 6.151, 6.825], [-0.263, 2.878, 7.126], [-4.922, 1.775, 7.206], [-0.341, 6.518, 7.402], [-2.771, 0.322, 7.454], [-6.142, 4.211, 7.765], [-2.663, 3.203, 8.635], [-6.057, 7.144, 8.937], [-8.469, 0.986, 8.927], [-3.936, 5.603, 9.116], [-8.627, 4.664, 9.195], [-3.975, 1.092, 9.443], [-0.358, 2.798, 9.576], [-3.194, 4.318, 9.734], [-7.126, 0.577, 9.789], [-0.274, 6.537, 9.946], [-6.35, 4.889, 10.086], [-1.666, 0.945, 10.34], [-6.379, 1.868, 10.385], [-1.83, 4.703, 10.556], [-4.241, 3.455, 10.637], [-7.688, 6.955, 10.896], [-4.097, 0.506, 11.841], [-7.55, 4.005, 12.109], [-0.259, 2.762, 12.163], [-5.394, 5.58, 12.347], [-0.433, 6.537, 12.394], [-5.441, 2.572, 12.658], [-1.826, 0.954, 12.773], [-4.656, 6.876, 12.942], [-8.604, 3.137, 13.008], [-1.741, 4.669, 13.15], [-7.842, 6.372, 13.242], [-3.17, 2.814, 13.579], [-7.871, 1.849, 13.626], [-3.303, 6.51, 13.808], [-5.753, 0.286, 13.785], [-9.149, 4.247, 14.1], [-5.694, 3.208, 14.993], [-8.977, 7.219, 15.281], [-1.615, 1.111, 15.372], [-6.948, 5.641, 15.48], [-1.795, 4.673, 15.588], [-6.803, 1.161, 15.942], [-3.303, 2.839, 16.001], [-6.09, 4.408, 16.036], [-0.295, 0.629, 16.182], [-3.169, 6.586, 16.33], [-9.277, 4.847, 16.408], [-4.571, 0.925, 16.397], [-9.167, 1.818, 16.912], [-4.665, 4.828, 16.667], [-7.094, 3.579, 17.058], [-0.867, 6.914, 17.197], [-4.502, 2.982, 19.296], [-3.654, 7.788, 19.278], [-2.739, 5.004, 19.289], [-7.139, 3.682, 19.172], [-6.267, 0.945, 19.236], [-5.376, 5.739, 19.282], [-9.817, 4.352, 19.318], [-8.956, 1.664, 19.128], [-8.021, 6.388, 19.239], [-11.607, 2.367, 19.226], [-10.703, 7.074, 19.262], [-4.238, 4.569, 21.576], [-3.351, 1.848, 21.583], [-2.468, 6.603, 21.546], [-6.89, 5.225, 21.543], [-6.005, 2.532, 21.538], [-5.134, 7.277, 21.58], [-9.523, 5.926, 21.56], [-8.627, 3.183, 21.514], [-7.781, 7.974, 21.512], [-11.29, 3.869, 21.592], [-10.406, 1.17, 21.51], [-3.956, 6.116, 23.818], [-3.074, 3.402, 23.818], [-2.192, 0.688, 23.818], [-6.603, 6.794, 23.818], [-5.721, 4.08, 23.818], [-4.838, 1.366, 23.818], [-9.25, 7.472, 23.818], [-8.367, 4.759, 23.818], [-7.485, 2.045, 23.818], [-11.014, 5.437, 23.818], [-10.132, 2.723, 23.818], [-4.544, 2.949, 26.085], [-3.662, 7.698, 26.085], [-2.78, 4.985, 26.085], [-7.191, 3.628, 26.085], [-6.309, 0.914, 26.085], [-5.427, 5.663, 26.085], [-9.838, 4.306, 26.085], [-8.956, 1.592, 26.085], [-8.073, 6.342, 26.085], [-11.602, 2.271, 26.085], [-10.72, 7.02, 26.085]]}, "run_times": ["search of a film's placings with PET-MAD (108 atoms): 88 s on 16 vCPUs (Intel Xeon).", "r²SCAN+rVV10 relaxation of a slab, 5 runs (44 to 108 atoms): 65 to 921 s each on 16 vCPUs (AMD EPYC).", "r²SCAN+rVV10 levels of a slab (108 atoms): 98 s on 16 vCPUs (AMD EPYC)."]}